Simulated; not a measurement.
{"formula": "HgGa2Se4", "space_group": "I-4", "property": "an insulator's optical gap, which is its quasiparticle gap less the exciton's binding", "method": {"name": "G₀W₀ with the Wannier–Mott model, starting from the crystal as relaxed in r²SCAN+rVV10", "program": "dft", "as_run": ["Optical gap by G₀W₀, with the Wannier–Mott model in place of the Bethe–Salpeter equation, in the DFT code, from r²SCAN's states on its structure from r²SCAN+rVV10. Spin–orbit coupling, phonons and the ions' screening are left out."], "by_quantity": ["optical gap: G₀W₀ and the Wannier–Mott model, for the lowest exciton, which may be dark or indirect; with the binding by the Wannier–Mott model"], "in_general": "The lowest singlet exciton's binding energy is taken off G₀W₀'s gap from r²SCAN, which copper can make 1 eV too low. Spin–orbit coupling, phonons and the ions' screening are left out. The result missed 45 measured optical gaps above 3 eV by 0.4 eV on average, against HSE06's 0.8. It was 0.3 eV too high in d⁰ and f⁰ oxides under 5 eV, probably partly because our basis is incomplete, and averaged 0.3 too low above 5 eV. The DFT code calculates the quasiparticle levels and solves the equation. Our own scripts extrapolate both in k-points and basis, subtract the binding from the gap, and use the Wannier–Mott formula for an exciton that is too wide.", "caveats": ["No parameter was fitted to measurement, but r²SCAN is G₀W₀'s usual start here because it came nearest to measured gaps in tests, which may have included this crystal."]}, "notes": ["Optical gap by G₀W₀, with the Wannier–Mott model in place of the Bethe–Salpeter equation, in the DFT code, from r²SCAN's states on its structure from r²SCAN+rVV10. Spin–orbit coupling, phonons and the ions' screening are left out."], "values": {"optical_gap_by_G₀W₀_and_the_Wannier–Mott_model_in_eV": "2.11 (with the binding by the Wannier–Mott model)", "energy_of_the_lowest_direct_exciton_by_G₀W₀_and_the_Wannier–Mott_model_in_eV": 2.11, "excess_of_the_least_direct_gap_over_the_band_gap_by_G₀W₀_before_the_exciton_in_eV": 0, "binding_energy_of_the_exciton_that_the_optical_gap_counts_in_eV": "0.02 (by the Wannier–Mott model)", "band_gap_by_G₀W₀_before_the_exciton_in_eV": 2.13, "is_found_to_have_a_dark_or_weak_lowest_exciton_with_no_bright_line_within_0.4_eV_(counted_as_no_if_its_brightness_isn't_calculated)": false}, "structure": {"cell": {"a": 5.756, "c": 10.782}, "sites": [["Hg", "2a", 0, 0, 0], ["Ga", "2b", 0, 0, 0.5], ["Ga", "2c", 0, 0.5, 0.25], ["Se", "8g", 0.2227, 0.24, 0.64]], "relaxed_in": "r²SCAN+rVV10", "starting_structure": "a calculated one from the Materials Project"}, "notes_on_the_results": {"notes": ["Band gap by G₀W₀: 2.13 eV, direct, at Γ.", "The bands' curvature at r²SCAN's least direct gap suggests an exciton with a radius of 43 Å, too wide for the equation's k-meshes, so the equation wasn't tried. The Wannier–Mott model stands in, with r²SCAN's masses and an electronic permittivity of 7.61 by perturbation theory. It gives a binding energy of 0.02 eV. The exciton's brightness isn't calculated.", "Optical gap: 2.11 eV, with a numerical error of about 0.06 eV.", "Spin–orbit coupling narrows r²SCAN's gap by 0.12 eV, which isn't included."], "on_the_method": {"caveats": ["The bands' curvature at r²SCAN's least direct gap suggests an exciton with a radius of 43 Å, too wide for the equation's k-meshes, so the equation wasn't tried. The Wannier–Mott model stands in, with r²SCAN's masses and an electronic permittivity of 7.61 by perturbation theory. It gives a binding energy of 0.02 eV."], "uncertainty_of_the_calculation": {"optical gap": "0.06 eV"}}}, "run_times": {"this_calculation": ["G₀W₀@r²SCAN quasiparticle energies with their ground state, 5 runs (7 atoms): from 9 s (4 k-points, 461 bands, 100 eV screening cutoff) to 70 s (4 k-points, 1,763 bands, 260 eV screening cutoff) on 4 vCPUs (Intel Xeon), summing to 2.6 min.", "G₀W₀@r²SCAN quasiparticle energies with their ground state (7 atoms, 4×4×4 k-mesh, 461 bands, 100 eV screening cutoff): 49 s on 16 vCPUs (Intel Xeon).", "r²SCAN+rVV10 single point with band energies (7 atoms, 4×4×4 k-mesh, bands at 11 k-points): 9 s on 4 vCPUs (Intel Xeon).", "r²SCAN single point, 2 runs (7 atoms): 8 s (4×4×4 k-mesh) and 13 s (245 k-points) on 4 vCPUs (Intel Xeon).", "r²SCAN single point with band energies, 3 runs (7 atoms): from 7 s (4×4×4 k-mesh, bands at 3 k-points) to 20 s (245 k-points, bands at 53 k-points) on 4 vCPUs (Intel Xeon), summing to 43 s.", "r²SCAN DFPT permittivity and Born charges with their ground state (7 atoms, 245 k-points, 960-point non-uniform k-mesh for the field's response in a reduced basis): 7.1 min on 16 vCPUs (AMD EPYC).", "r²SCAN+SOC single point with band energies (7 atoms, 4×4×4 k-mesh, with a search for the band edges over many further k-points): 8 s on 16 vCPUs (AMD EPYC).", "Together these used 2.4 vCPU-hours."]}}